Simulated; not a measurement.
{"series": "The residual resistivity of NiAl (CsCl type) with W on sites of Al", "what_changes": "their number", "about": "These values are gathered from the members' own records, and the series may have further members that aren't given here. A pair of members is compared in the methods that have both. The methods disagree on it if two put it in opposite orders, each by more than any stated margin, and it's otherwise too close to tell if one is within that margin. Signs are counted likewise. A percentage is null where the mean size is within the margin. Agreement between methods doesn't show that they're right.", "quantities": [{"quantity": "the residual resistivity, in µΩ·cm", "methods_and_checks": ["The Kubo–Greenwood formula on plane-wave DFT in VASP, with our own extrapolation from an added scattering rate η to none, in three random supercells of about 200 sites, with their atoms at rest after relaxations by a learned potential and then PBEsol. The cells' scatter leaves a value unsure by several per cent or more, in all the methods alike, so close members' order is unsure. We didn't calculate whether a crystal would hold so much disorder. We compared about 680 of our results with about 3 defects for each 100 sites, in PBEsol, with the dilute limit by another method and program, which they needn't match exactly. In hosts with ample carriers, about 530 defects with no spin gave a median of 0.99 times that limit, with four fifths between 0.78 and 1.22 times, and all between 0.3 and 2.5. Another 70 weak scatterers, whose limit is under 5 µΩ·cm, gave 0.8 to 2.3 times, and 34 that were run with spin 0.2 to 1.9. In semimetals and other hosts with few carriers, 46 gave 0.1 to 3.3 times. That leaves out the cases that we call unresolved and ten whose guests lay in another place, and no larger amount was compared. The functionals share these errors, so their spread is no bound on them. This method narrowly passed its lab check on crystals. r²SCAN (or PBEsol, for three with moments) was off by a factor of 1.32 on average, where our limit for passing is 1.35, against the measured residual resistivities of 21 crystals with 2 to 26% of vacancies or solutes. It gave 0.6 to 1.3 times the measured value, but 3.5 times for one nitride whose perfect crystal is unstable. It put in the right order all ten pairs that differ only in amount, and whose measured values differ by over 20%. None had interstitials or exchanged atoms, and none was of NiAl, TiN, Ru, Mo, Rh or Ir."], "members": [{"member": "2.8 for each 100 of all its sites, which is 6% of its Al sites", "r²SCAN": 46.1, "PBEsol": 47.8, "LDA": 48.3}, {"member": "6.1 for each 100 of all its sites, which is 12% of its Al sites", "r²SCAN": 83.6, "PBEsol": 86.1, "LDA": 86.8}, {"member": "11.8 for each 100 of all its sites, which is 24% of its Al sites", "r²SCAN": 126.0, "PBEsol": 127.0, "LDA": 127.0}], "agreement": {"margin": 2.0, "all methods": {"on_each_member's_sign": {"agree": 3, "disagree": 0}, "on_each_pair's_order": {"agree": 3, "disagree": 0}}, "PBEsol against r²SCAN": {"on_each_member's_sign": {"agree": 3, "disagree": 0}, "on_each_pair's_order": {"agree": 3, "disagree": 0}, "mean_difference": 1.73, "mean_absolute_difference_as_percent_of_the_mean_size": 2.0, "mean_absolute_difference_in_changes_between_members_as_percent_of_their_mean_size": 1.9}, "LDA against r²SCAN": {"on_each_member's_sign": {"agree": 3, "disagree": 0}, "on_each_pair's_order": {"agree": 3, "disagree": 0}, "mean_difference": 2.13, "mean_absolute_difference_as_percent_of_the_mean_size": 2.5, "mean_absolute_difference_in_changes_between_members_as_percent_of_their_mean_size": 2.8}}}]}